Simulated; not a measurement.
{"formula": "CaPd2SiAs", "space_group": "I4mm", "property": "orbital make-up of the electronic states", "method": {"name": "r²SCAN, with Löwdin's projections of the states", "program": "our DFT code", "known_error": "In our tests on 61 crystals, our DFT code and VASP agreed within 0.05 eV on a centre and 1 point on a share nine times in ten, but another choice of orbitals often changes a share by 10 to 60% of itself, and typically moves a centre by 0.1 eV, or by 0.3 for an early metal's d and 0.7 for a metal's p."}, "notes": ["Our DFT code projects the states on free atoms' orbitals, made orthogonal by Löwdin's method, and our own script averages over energy, so counts and shares are approximate.", "A shell's centre is the mean energy of the middle 80% of its filled states, over all its element's atoms, and its marks are the means around their 10% and 90% points. Its count includes its share of the bonds, so a formally empty shell has one too.", "Energies are from the Fermi level, and states are counted down to −12 eV, or −17 for Si 3p, As 4s and As 4p. A shell may have gaps between its marks, so its centre is a mean and needn't be a level. Weight in a distant band can pull a mark far out, and the centre too.", "Densities of states are of both spins, and are converged to about 5%, except beside narrow peaks and in dips. Those at the Fermi level are averaged over about 0.1 eV, so beside a steep edge they take in its tail.", "The rest of the states lies in shells that aren't named, such as most elements' outer s, or in no orbital, as between the atoms. Most metals' empty p shells aren't projected on, so their neighbours' counts and shares take in part of that weight.", "The empty d shell of Ca is projected on for the shares, and not for the counts.", "The d shell of Ca is wide enough to take in part of the neighbours' states, so its weight at the Fermi level can be too high."], "values": {"filled_shells": {"Pd 4d": {"electrons_per_atom": 9.3, "centre_eV": -3.58, "lower_mark_eV": -5.3, "upper_mark_eV": -1.6}, "Si 3p": {"electrons_per_atom": 3.0, "centre_eV": -3.83, "lower_mark_eV": -7.0, "upper_mark_eV": -0.6}, "As 4s": {"electrons_per_atom": 1.6, "centre_eV": -11.61, "lower_mark_eV": -12.5, "upper_mark_eV": -4.8}, "As 4p": {"electrons_per_atom": 4.0, "centre_eV": -3.7, "lower_mark_eV": -6.4, "upper_mark_eV": -0.7}}, "states_at_the_fermi_level_per_eV_per_atom": 0.43, "mean_states_per_eV_per_atom_in_ranges_from_the_fermi_level": {"−1.5 to 0 eV": 0.5, "−0.3 to 0 eV": 0.58, "0 to 0.3 eV": 0.36, "0 to 1.5 eV": 0.29}, "shares_at_the_fermi_level_percent": {"Pd 4d": 35, "Si 3p": 22, "As 4p": 15, "Ca 3d": 14, "As 4s": 2, "the rest": 13}, "states_at_the_fermi_level_per_eV_per_atom_of_its_element": {"Ca 3d": 0.29, "Pd 4d": 0.37, "Si 3p": 0.47, "As 4s": 0.046, "As 4p": 0.32}}, "structure": {"cell": {"a": 4.197, "c": 10.195}, "sites": [["Ca", "2a", 0, 0, 0], ["Pd", "4b", 0, 0.5, 0.2437], ["Si", "2a", 0, 0, 0.6259], ["As", "2a", 0, 0, 0.3942]], "relaxed_in": "r²SCAN", "starting_structure": "a calculated one from the Open Quantum Materials Database"}, "ground_state": {"method": "r²SCAN", "program": "our DFT code", "energy_above_hull_meV_per_atom": 74, "magnetic_order": "none"}, "notes_on_the_results": {"notes": ["Within 1.5 eV of the Fermi level the density of states, per eV and atom and averaged over about 0.1 eV, is highest (0.63) at −0.25 eV. It stays above half of that from −1.98 to +0.38 eV, which reaches beyond those 1.5 eV. Within 1.5 eV of the Fermi level it is lowest (0.19) at the upper end of that range."]}, "run_times": {"this_property": ["Our DFT code, r²SCAN single point with density of states, 2 runs (5 atoms, 9×9×9 k-mesh, 17×17×17 k-mesh for the density of states): 47 to 51 s each on 4 vCPUs (AMD EPYC).", "Of these, the runs added for the analysis of the shells (methods run: r²SCAN) used 3.4 vCPU-minutes.", "Of these, the runs added for the analysis of the Fermi level (methods run: r²SCAN) used 3.1 vCPU-minutes.", "A calculation may also rest on runs that weren't added for it."]}}